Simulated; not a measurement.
{"formula": "Al2WO6", "space_group": "P-31m", "property": "surface energy and band edges", "of": {"face": "(0 0 0 1)", "termination": "half a plane of Al, with 3 O at 1.03 Å beneath it as cut"}, "method": {"name": "r²SCAN on a slab, with HSE06 for the band edges that are marked so", "program": "dft", "known_error": "In our tests on ten faces, ionisation energies were on average 0.4 eV off in HSE06 and 0.8 in r²SCAN, and up to 1.1 and 1.7 too low (MgO), and seven faces' affinities 0.3 and 0.4 eV off on average, and up to 0.9 and 1.2; the surface energy is untested."}, "notes": ["The cut leaves half of one plane on each side, and a face that ends in a whole plane can have very different values.", "The cut breaks 30.6 Al–O (1.89 Å) bonds per nm², for the two new faces together.", "The slab is bare and stoichiometric. A learned potential (PET-OMat) chose its cut and starting positions, from which r²SCAN relaxed it, with its middle held. A reconstruction may have been missed.", "The values leave out spin–orbit coupling.", "The remaining notes are on the crystal's structure and ground state.", "The gap in r²SCAN is typically 20 to 30% too narrow, by our tests."], "caution": "Some of these results are doubtful; see the notes after them.", "values": {"surface_energy_J_per_m2": 1.35, "ionisation_energy_eV": 8.89, "electron_affinity_eV": 6.07, "ionisation_energy_hse06_eV": 9.73, "electron_affinity_hse06_eV": 5.93, "gap_at_face_eV": 2.82, "tensile_surface_stress_averaged_over_directions_N_per_m": -8.0, "outer_atoms_move_out_from_slab_middle_A": {"Al": -1.91}}, "structure": {"cell": {"a": 4.755, "c": 4.274}, "sites": [["Al", "2c", "1/3", "2/3", 0], ["W", "1b", 0, 0, 0.5], ["O", "6k", 0.331, 0, 0.2405]], "relaxed_in": "r²SCAN", "starting_structure": "a calculated one, made by putting other elements into a structure from the Materials Project or the Crystallography Open Database and relaxing it with the learned potential PET-OMat", "slab": {"atoms": 45, "thickness_A": 21.4, "surface_cell": {"a": 4.76, "b": 4.76, "gamma": 120.0}}}, "ground_state": {"method": "r²SCAN", "program": "dft", "energy_above_hull_meV_per_atom": 35, "magnetic_order": "none"}, "notes_on_the_results": {"notes": ["Relaxing forms new Al–O bonds of 1.95 Å in place of severed ones.", "It moves Al atoms by up to 1.9 Å, so the values are of a face that has rearranged, and may no longer end as it was cut.", "The remaining notes are on the crystal's structure and ground state.", "Another structure of this formula, one from Alexandria in space group P4_2/mnm, lies 22 meV per atom below the crystal."]}, "run_times": {"this_property": ["The learned potential PET-OMat, first guess at the structure, which DFT may not use (9 atoms): 9 s on 4 vCPUs (Intel Xeon).", "The learned potential PET-OMat, screening and relaxations of candidate slabs, 3 runs (at most 128 atoms): from 63 s (1 face) to 12 min (12 faces) on 16 vCPUs, summing to 14 min.", "r²SCAN relaxation in a fixed cell (45 atoms, 8 k-points, cell with vacuum, 8 steps): 32 s on 4 vCPUs (AMD EPYC 9R45).", "r²SCAN relaxation in a fixed cell, 5 runs (cell with vacuum): from 9 s (27 atoms, 16 k-points, 6 steps) to 34 s (72 atoms, 8 k-points, 7 steps) on 16 vCPUs (Intel Xeon), summing to 89 s.", "r²SCAN single point, 9 runs: from 4 s (9 atoms, 150 k-points) to 39 s (45 atoms, 15 k-points, cell with vacuum) on 4 vCPUs, summing to 2.3 min.", "r²SCAN single point, 3 runs (cell with vacuum): from 10 s (45 atoms, 25 k-points) to 18 s (72 atoms, 15 k-points) on 16 vCPUs (Intel Xeon), summing to 43 s.", "r²SCAN single point with band energies, 3 runs (cell with vacuum): from 21 s (45 atoms, 25 k-points, bands at 14 k-points) to 30 s (72 atoms, 15 k-points, bands at 26 k-points) on 16 vCPUs (Intel Xeon), summing to 78 s.", "r²SCAN single point with band energies, 2 runs (9 atoms, bands at 1 k-point): 6 s (150 k-points) and 6 s (96 k-points) on 4 vCPUs (Intel Xeon).", "HSE06 single point with band energies (9 atoms, 150 k-points, bands at 3 k-points): 8 s on 16 vCPUs (Intel Xeon).", "HSE06 single point, 3 runs (cell with vacuum): from 9 s (27 atoms, 9 k-points) to 30 s (45 atoms, 6 k-points) on 16 vCPUs (Intel Xeon), summing to 56 s.", "Together these used 5.1 vCPU-hours.", "These runs were for 3 cuts of its faces together."]}}